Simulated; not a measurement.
{"formula": "Cd2SiO4", "space_group": "Fddd", "property": "the elastic constants, and the bulk, shear and Young's moduli", "method": {"name": "small strains, starting from the crystal as relaxed in r²SCAN", "program": "VASP 6.6.1", "run_in": "r²SCAN", "as_run": ["VASP strained the relaxed crystal, in r²SCAN."], "by_quantity": ["bulk modulus: r²SCAN, Hill's mean"], "in_general": "The cell is strained slightly along each independent direction, its atoms are relaxed, and the elastic constants are read from the stresses, in the ground state's own method and magnetic order. The moduli are Hill's means for a dense polycrystal at 0 K. They say how a perfect crystal gives at first, and nothing of when it yields or breaks. Our DFT code, VASP or ABINIT gives the forces and stresses, and our own scripts fit the constants to them. Outside our DFT code they also relax the atoms, and they correct VASP's stress for its cutoff."}, "notes": ["VASP strained the relaxed crystal, in r²SCAN."], "values": {"bulk_modulus_in_GPa": 129, "shear_modulus_in_GPa": 45, "Young's_modulus_in_GPa": 122}, "structure": {"origin_choice": 2, "cell": {"a": 6.012, "b": 9.818, "c": 11.867}, "sites": [["Cd", "16f", 0.125, 0.4407, 0.125], ["Si", "8a", 0.125, 0.125, 0.125], ["O", "32h", 0.0305, 0.2709, 0.4489]], "relaxed_in": "r²SCAN", "starting_structure": "a calculated one from the Materials Project"}, "notes_on_the_results": {"notes": ["Elastic constants in GPa (atoms relaxed under strains of about 1%, x along a and y in the plane of a and b): C₁₁ = 197, C₁₂ = 70.3, C₁₃ = 136, C₂₂ = 165, C₂₃ = 82.7, C₃₃ = 285, C₄₄ = 24.4, C₅₅ = 56.4, C₆₆ = 42.2.", "A polycrystal, by Hill's mean: bulk modulus 129 GPa, shear modulus 45.3 GPa, Young's modulus 122 GPa, Poisson's ratio 0.34."]}, "run_times": {"this_calculation": ["The learned potential PET-OMat, finite-difference Hessian to precondition DFT's relaxation, 7 runs (14 atoms): 9 to 12 s each on 4 vCPUs (AMD EPYC), summing to 67 s.", "VASP, r²SCAN relaxation in a fixed cell for the elastic constants, 7 runs (14 atoms, 5×5×5 k-mesh): from 3.4 min to 7.6 min (both of those: 3 steps) on 16 vCPUs (AMD EPYC), summing to 35 min.", "Together these used 9.5 vCPU-hours."]}}